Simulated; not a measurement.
{"formula": "Ni9CuGe2", "space_group": "P4/mmm", "property": "Bader charges", "method": {"name": "r²SCAN, with Bader's analysis of the density", "program": "our DFT code", "known_error": "In our tests on over 100 crystals, our DFT code's and VASP's mean charges of an element differed by 0.01 e in the median, and by about 0.3 e at most, in perchlorates, where our DFT code's match a calculation with all the electrons."}, "notes": ["Sites are numbered by element in the order of the structure's list, and are given only where an element's atoms differ by 0.05 e or more.", "A Bader charge is not an oxidation state: in a salt it's usually smaller, and in an alloy it also counts how the atoms share the space.", "Our own script averages the atoms' charges, and gives any maximum of the density on a bond between two like atoms of a non-metal or metalloid to those atoms.", "Electrons between the atoms, as in an electride, count as an atom's unless the density has a maximum there.", "The remaining notes are on the crystal's structure and ground state.", "r²SCAN can give a metal moments that are too large, or that the real one lacks, and can choose the wrong order."], "values": {"mean_charges_e": {"Ni": -0.05, "Cu": 0.04, "Ge": 0.21}, "charges_of_unlike_sites_e": {"Ni1": -0.01, "Ni2": -0.06, "Ni3": -0.07, "Ni4": -0.05}, "mean_basin_volumes_Å3": {"Ni": 10.7, "Cu": 10.6, "Ge": 12.3}}, "structure": {"cell": {"a": 3.531, "c": 10.534}, "sites": [["Ni", "1a", 0, 0, 0], ["Ni", "2e", 0, 0.5, 0.5], ["Ni", "2g", 0, 0, 0.334], ["Ni", "4i", 0, 0.5, 0.165], ["Cu", "1c", 0.5, 0.5, 0], ["Ge", "2h", 0.5, 0.5, 0.3291]], "relaxed_in": "r²SCAN", "starting_structure": "a calculated one from the Alexandria database"}, "ground_state": {"method": "r²SCAN", "program": "our DFT code", "energy_above_hull_meV_per_atom": 36, "magnetic_order": "ferromagnetic"}, "run_times": {"this_property": ["Our DFT code, r²SCAN single point with Bader charges (12 atoms, 784 k-points, spin-polarised): 47 s on 16 vCPUs (AMD EPYC)."]}}